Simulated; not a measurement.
{"formula": "CdZnSeS", "space_group": "R3m", "property": "piezoelectric response", "method": {"name": "r²SCAN, from the Berry phases and stresses of strained cells, the Born charges and the vibrations at Γ, at 0 K", "program": "dft", "known_error": "In our tests of r²SCAN on three crystals like wurtzite, d₃₃ was 2 to 20% from the measured one, and a soft crystal's coefficients, or those whose electrons' and atoms' parts largely cancel, can be much further off."}, "notes": ["The coefficients are the independent ones of one domain, in Voigt's notation, with x along a and y in the plane of a and b. e is for a held strain, and d for a free crystal.", "The remaining notes are on the crystal's structure and ground state.", "The gap in r²SCAN is typically 20 to 30% too narrow, by our tests."], "caution": "Some of these results are doubtful; see the notes after them.", "structure": {"cell": {"a": 4.045, "c": 20.293}, "sites": [["Cd", "3a", 0, 0, 0], ["Zn", "3a", 0, 0, 0.4908], ["Se", "3a", 0, 0, 0.6111], ["S", "3a", 0, 0, 0.1246]], "relaxed_in": "r²SCAN", "starting_structure": "a calculated one from the Alexandria database"}, "values": {"largest_longitudinal_e_C_per_m2": 0.13, "largest_longitudinal_d_pC_per_N": 2.0, "largest_shear_d_pC_per_N": 4.8, "size_of_hydrostatic_d_pC_per_N": 0.1, "largest_longitudinal_g_mV_m_per_N": 21.9, "largest_thickness_coupling_k2_percent": 0.2, "largest_shear_thickness_coupling_k2_percent": 0.5, "largest_clamped_film_e31f_C_per_m2": 0.15, "largest_harvesting_figure_GPa": 0.3, "e_C_per_m2": {"e15": -0.09, "e22": -0.04, "e31": -0.05, "e33": 0.13}, "d_pC_per_N": {"d15": -4.8, "d22": -0.1, "d31": -0.9, "d33": 1.7}, "elastic_constants_GPa": {"C11": 90.2, "C12": 41.5, "C13": 41.5, "C33": 117, "C44": 18.8, "C14": -8.4}}, "ground_state": {"method": "r²SCAN", "program": "dft", "energy_above_hull_meV_per_atom": 86, "magnetic_order": "none"}, "notes_on_the_results": {"notes": ["The longitudinal e is largest in size along c, at +0.13 C/m². Of that, −0.75 comes from the electrons with the atoms held, and +0.88 from the atoms' shifts, to which the vibration at 210 cm⁻¹ (51% Se and 44% Zn, by kinetic energy) gives +0.62.", "A plate's most nearly longitudinal thickness vibration has a coupling k² of up to 0.2%, with the plate's normal along c. Along it, the static permittivity with the cell held is 9.4, and the stiffness against stretching is 117 GPa. A shear thickness vibration's k² is up to 0.5%, with the normal along (x, y, z) = (0.00, −1.00, 0.03). Its motion is along (x, y, z) = (0.00, −0.09, 1.00), with an e of 0.09 C/m² in size and a stiffness at zero field of 18.2 GPa. The static permittivity along that normal is 10.2.", "In a film that its substrate holds in the plane, the transverse coefficient e₃₁,f, which is the charge on its faces for a stretch in the plane, is up to 0.15 C/m² in size, with the film's normal along (x, y, z) = (0.00, −0.87, 0.50). With that normal, e₃₁,f is +0.15 C/m² for a stretch along (x, y, z) = (0.00, 0.50, 0.87), against −0.03 for one across that. Of the +0.15, −0.71 comes from the electrons with the atoms held, and +0.86 from the atoms' shifts, to which the vibration at 183 cm⁻¹ (60% Se and 37% Cd, by kinetic energy) gives +0.47. The harvesting figure e₃₁,f²/ε is up to 0.3 GPa, with the normal along (x, y, z) = (0.00, −0.86, 0.50), where the film's relative permittivity is 10.0.", "In size, the largest longitudinal d is 2.0 pC/N, along (x, y, z) = (0.00, 0.86, 0.50). The largest voltage coefficient g of a plate with electrodes on its faces, which is d over the free crystal's permittivity, both along its normal, is 21.9 mV m/N, along (x, y, z) = (0.00, 0.86, 0.51). The largest shear coefficient of any cut is 4.8 pC/N in size, with the field along any direction normal to c, and the shear in a plane that contains the field. The hydrostatic coefficient, which is the polarisation that an equal pressure on all sides gives, is 0.1 pC/N in size. For a field along the polar axis, in whichever sense gives the larger result, the least of the three principal strain coefficients is −0.9 pC/N.", "The electrons' and the atoms' parts largely cancel, so e and the figures that follow from it are rough."]}, "run_times": {"this_property": ["r²SCAN DFPT Γ-point phonons, permittivity and Born charges with their ground state (4 atoms, 256 k-points, 864-point k-mesh for the density and further k-points of its own for the field's response): 25 s on 16 vCPUs (AMD EPYC).", "r²SCAN single point with Berry-phase polarisation, 5 runs (4 atoms, 8×8×8 k-mesh): 20 to 38 s each on 4 vCPUs (AMD EPYC), summing to 2.7 min.", "Together these used 18 vCPU-minutes."]}}